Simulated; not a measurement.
{"film": "amorphous La₂O₃", "guest": "Cs", "charge": "+1", "method": "Plane-wave PAW DFT in our DFT code, at Γ, in fixed periodic cells with one added atom of the guest. Many starts were proposed by a learned potential, and r²SCAN found every structure here, with a cutoff of 330 eV, coarse grids and a held total spin. Energies are single points at those structures, with a free spin and the program's search for lower electronic states, in r²SCAN, r²SCAN+rVV10 and PBEsol at 570 eV, and in HSE06 and DD-PBE0 at 510 eV. (The cutoffs are smooth, and the program's warnings quote their upper ends, 10% higher.) Another method may prefer another site, spin or path than r²SCAN's. DD-PBE0 is PBE0 with 1/ε∞ of exact exchange, here 0.24. A full shell with a wide gap was tested for a magnetic state only in r²SCAN. There is no spin–orbit coupling, and no thermal or zero-point term. A cell's highest filled and lowest empty Kohn–Sham levels are given where they lie at the guest, shifted for its images, which can put them outside the gap.", "cells": "The film is modelled by 6 periodic cells, with no surface, which were chosen from 9 for a low energy and a wide gap. First the learned potential PET-MAD-S 1.6 quenched them from the melt at a median rate of about 400 K/ps, with springs to keep hot anions from pairing. r²SCAN, in an earlier build of our DFT code, then aged each by keeping whichever of over 100 local disturbances lowered it, and r²SCAN+rVV10 relaxed it to zero stress. This record uses 1 of them. Cell 2 is left out, as its film partly crystallised during the searches. Cell 3 is left out, as its film partly crystallised during the searches.", "check_against_measurements": "This film and charge haven't been checked. In the method's main check, which it missed, singly charged ions' barriers in SiO₂ and As₂Se₃ were about a quarter too low. Six looser comparisons were from 56% too low to 31% too high, and four disputed or doubtful measurements were missed by factors of 2 to 9.", "known_errors": "Cells' barriers scatter by a median 21% of their mean. A missed chain leaves a barrier too high, and a missed site too low. Searched twice as hard from another seed, 11 barriers under 2.8 eV moved by a mean of 7% (37% at worst). Higher ones are usually too high: 11 moved by a mean of 12% (39% at worst), mostly downwards. The RPA, at r²SCAN's structures, differed from 113 full shells' barriers by a mean of 4%, and VASP's r²SCAN from 14 barriers by 1%. In cells four times as large, 9 barriers at charge +1 moved by a mean of 1.4%, and 3 other saddles weren't found again. Real films have rarer and deeper traps, and other defects, than a few small cells do.", "film_alone": {"atoms_in_a_cell": {"La": 42, "O": 63}, "density_g_per_cm3": 6.28, "r²SCAN_permittivity_at_Γ_as_a_median_of_three_cells": {"static": 26.45, "optical": 4.24}, "gap_at_Γ_eV": {"r²SCAN": 3.87, "r²SCAN+rVV10": 3.78, "PBEsol": 3.37, "HSE06": 4.91, "DD-PBE0": 5.56}}, "definitions": "A cell's barrier is the highest top on the lowest chain of hops found that takes the guest from its lowest site to a site at least 10 Å away, and counts from the lowest site. The search, in r²SCAN, pulled the guest from the low sites in many directions, ran elastic bands between some of them, converged the saddles that mattered, and relaxed to both sides of each. The other methods were run only at the first site and r²SCAN's one or two highest tops, so they can miss their own highest. It's that atom's own barrier, with no field and no other defect. The charge is the whole cell's, and the barrier has no correction for its images. The film's strain energy is that of its atoms as they stand, with the guest taken away, over the untouched film. Its lasting change compares the last site with the first, each emptied and relaxed. Two of the film's atoms count as bonded up to 0.33 Å over their covalent radii's sum, unless both are Si, Ge, B or P and they share two or more N, O or C neighbours. A bond is listed as broken or made only if their distance also changes by over 0.5 Å, and a metal's contacts with metals, Si or Ge aren't listed.", "this_charge's_mean_energy_over_the_stablest_at_mid-gap_eV": {"r²SCAN": 0.0, "HSE06": 0.0}, "mean_barrier_eV": {"r²SCAN": 2.97, "r²SCAN+rVV10": 2.95, "PBEsol": 2.84, "HSE06": 3.13, "DD-PBE0": 3.13}, "methods_spread_percent_of_r²SCAN's": 10, "rates": {"about": "log₁₀ of the rate a second of such a move, from each method's mean barrier, with an assumed prefactor of 10¹³ a second, no field, and the film and the charge unchanged. An error of 0.2 eV is 1.5 powers of ten at 400 °C.", "100 °C": {"r²SCAN": -27.1, "r²SCAN+rVV10": -26.8, "PBEsol": -25.4, "HSE06": -29.3, "DD-PBE0": -29.3, "r²SCAN's_slowest_and_fastest_cells": [-27.1, -27.1]}, "400 °C": {"r²SCAN": -9.2, "r²SCAN+rVV10": -9.1, "PBEsol": -8.3, "HSE06": -10.4, "DD-PBE0": -10.4, "r²SCAN's_slowest_and_fastest_cells": [-9.2, -9.2]}}, "by_cell": {"cell 1": {"search": "4 paths that a learned potential proposed, 107 pulls and 6 bands met 88 sites and 20 converged saddles, in 9,775 force calls, of which the last 4,810 gained little or nothing.", "barrier_eV": {"r²SCAN": 2.97, "r²SCAN+rVV10": 2.95, "PBEsol": 2.84, "HSE06": 3.13, "DD-PBE0": 3.13}, "r²SCAN": {"lowest_site": {"film's_bonds_changed": {"broken": {"La–O": 23}, "made": {"La–O": 26}}, "neighbours_Å": "O 2.82, O 2.88, O 2.96, O 2.99, O 3.05, O 3.23, O 3.30, O 3.38, La 3.40, La 3.41, La 3.50, O 3.53", "guest's_Bader_charge_e": 0.77, "cell's_moment_μB": 0, "film's_strain_energy_eV": 0.69, "atoms_within_3.6_Å_of_the_guest_xyz": "O -2.80 0.00 -0.39; O -0.45 -2.74 -0.76; O -1.40 -0.62 2.53; O -1.15 2.65 0.77; O 2.44 1.54 -0.98; O 1.92 1.66 2.01; O 1.47 -1.53 2.53; O 0.44 0.34 -3.34; La 0.98 3.23 0.41; La 1.59 -2.96 0.55; La -2.06 -0.15 -2.81; La 2.47 -0.41 -2.45; O 3.17 -1.48 -0.47"}, "highest_top": {"distance_from_the_lowest_site_Å": 2.2, "film's_bonds_changed_since_then": {"broken": {"La–O": 19}, "made": {"La–O": 20}}, "neighbours_Å": "O 2.67, O 2.77, O 2.80, O 3.05, La 3.18, O 3.28, O 3.36, O 3.41, La 3.43", "guest's_Bader_charge_e": 0.77, "cell's_moment_μB": 0, "film's_strain_energy_eV": 3.26, "atoms_within_3.6_Å_of_the_guest_xyz": "O 1.63 -1.95 0.82; O 0.38 -1.18 -2.48; O -2.04 0.76 1.76; O 1.65 2.41 0.86; La -0.29 2.05 2.41; O -2.73 0.76 -1.65; O -1.09 3.14 0.47; O 1.48 1.77 -2.51; La -2.79 -1.60 -1.19; La -0.83 0.97 -3.29; La 3.22 1.36 -0.72"}, "hops": [{"top_eV": 2.97, "neighbours_at_the_top_Å": "O 2.67, O 2.77, O 2.80, O 3.05, La 3.18, O 3.28, O 3.36, O 3.41, La 3.43", "next_site_eV": 1.91, "neighbours_there_Å": "O 2.85, O 2.87, O 2.91, O 2.99, O 2.99, O 3.04, La 3.25, La 3.27, La 3.36, La 3.40, O 3.55, O 3.69", "guest_moves_Å": 3.1, "film's_largest_move_Å": 3.0, "lesser_sites_passed": 3}, {"top_eV": 2.3, "neighbours_at_the_top_Å": "O 2.69, O 2.85, O 2.87, O 2.91, O 2.97, O 2.99, La 3.20, La 3.24, La 3.25, La 3.26, O 3.39, La 3.44", "next_site_eV": 0.16, "neighbours_there_Å": "O 2.77, O 2.94, O 2.99, O 3.17, O 3.24, O 3.24, La 3.62, La 4.05", "guest_moves_Å": 4.8, "film's_largest_move_Å": 2.2, "lesser_sites_passed": 3}, {"top_eV": 1.68, "neighbours_at_the_top_Å": "O 2.67, O 2.81, O 2.92, O 2.94, La 3.39, O 3.53", "next_site_eV": 1.44, "neighbours_there_Å": "O 2.81, O 2.87, O 2.93, O 2.99, O 3.20, La 3.55", "guest_moves_Å": 2.1, "film's_largest_move_Å": 2.1, "lesser_sites_passed": 3}, {"top_eV": 2.71, "neighbours_at_the_top_Å": "O 2.71, O 2.79, O 2.89, O 3.01, La 3.21, O 3.26, La 3.29, O 3.30, O 3.31, La 3.33, La 3.40, O 3.46, La 3.64", "next_site_eV": 1.57, "neighbours_there_Å": "O 2.79, O 2.79, O 2.93, O 3.11, O 3.19, La 3.23, La 3.27, La 3.29, O 3.40, O 3.46, La 3.46, O 3.46, O 3.48, La 3.51", "guest_moves_Å": 3.9, "film's_largest_move_Å": 1.7, "lesser_sites_passed": 2}, {"top_eV": 2.11, "neighbours_at_the_top_Å": "O 2.71, O 2.84, La 3.11, La 3.11, O 3.12, O 3.15, O 3.21, La 3.22, O 3.29, O 3.41", "next_site_eV": 1.74, "neighbours_there_Å": "O 2.78, O 2.79, O 2.79, O 3.05, La 3.12, La 3.21, O 3.24, O 3.41, La 3.42, La 3.45, O 3.50, O 3.59", "guest_moves_Å": 2.4, "film's_largest_move_Å": 1.7, "lesser_sites_passed": 1}], "film's_bonds_changed_at_the_end": {"broken": {"La–O": 30}, "made": {"La–O": 26}}, "lasting_change_in_the_film_eV": 0.0}}}, "run_times": ["further relaxations at one charge, in r²SCAN at the searches' cutoff, in our DFT code (106 atoms): 3,000 s on 8 vCPUs (AMD EPYC).", "a stretch of the search for hops, in r²SCAN at the searches' cutoff, in our DFT code, 3 runs (106 atoms): 5,270 to 8,109 s each on 16 vCPUs (AMD EPYC, AMD EPYC 9755, Intel Xeon 6975P-C).", "searches for saddles and their ends with a learned potential, and not DFT, 2 runs (106 atoms): 621 to 648 s each on one shared H100.", "saddles from proposed paths, in r²SCAN at the searches' cutoff, in our DFT code (106 atoms): 7,242 s on 8 vCPUs (AMD EPYC).", "single points in r²SCAN, with the search for lower states, in our DFT code, 3 runs (105 to 106 atoms): 241 to 527 s each on 8 vCPUs (AMD EPYC 9755).", "single points in r²SCAN, then r²SCAN+rVV10, then PBEsol, with the search for lower states, in our DFT code, 2 runs (106 atoms): 131 to 149 s each on 8 vCPUs (AMD EPYC 9755).", "single points in HSE06, then DD-PBE0, with the search for lower states, in our DFT code, 2 runs (106 atoms): 16 to 22 s each on one H100.", "relaxations of the film with the guest taken out, in r²SCAN at the searches' cutoff, in our DFT code (105 atoms): 700 s on 4 vCPUs (AMD EPYC 9755)."]}